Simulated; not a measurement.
{"formula": "Zr3As", "space_group": "P4_2/n", "property": "phonon-limited electrical resistivity", "method": {"name": "Harmonic phonons and their coupling to the electrons by linear response in PBEsol, without spin–orbit coupling, and then the Boltzmann equation, whose result our own script scales to the converged plasma energy", "program": "dft", "known_error": "In our tests on 16 compounds, which were without spin–orbit coupling, it gave 0.45 to 1.6 times the measured resistivities, and typically 0.75 times."}, "notes": ["The mesh of phonons stands for a supercell 15 Å wide. The electrons' smearing of 0.4 eV, with which the phonons were calculated, can hide a weak charge-density wave. For the sums over the Fermi surface, the phonons and their coupling were interpolated onto a much denser mesh.", "The resistivity that is given without an axis is the inverse of the conductivity's mean over directions, the mean free path is a mean too, and the plasma energy a root mean square.", "The mean free path isn't scaled to the converged plasma energy, and its convergence with the mesh for the Fermi surface wasn't checked. With an eighth of the points on the mesh for the Fermi surface, the resistivity comes out within 1%, and the wire's differs by under 1%. The full mesh's density of states is within 3% of the converged one. The phonons' own mesh wasn't refined. At q = (0.5, 0, 0), q = (0.5, 0, 0.5), q = (0.5, 0.5, 0) and q = (0.5, 0.5, 0.5) in the reciprocal axes of the cell that is given, where a distortion would double the primitive cell, the phonons are merely interpolated, so an instability there could be missed.", "In our tests on 19 superconductors, which were without spin–orbit coupling, λ in PBEsol missed the value inferred from experiment by a factor of 1.4 on average.", "It's in PBEsol since the DFT code's linear response in r²SCAN, as we've set it up, could have outlasted the time that we give a run."], "caution": "Some of these results are doubtful; see the notes after them.", "structure": {"origin_choice": 2, "cell": {"a": 11.022, "c": 5.471}, "sites": [["Zr", "8g", 0.0347, 0.5689, 0.2385], ["Zr", "8g", 0.1107, 0.2234, 0.0337], ["Zr", "8g", 0.1445, 0.6667, 0.7124], ["As", "8g", 0.0443, 0.2096, 0.5388]], "relaxed_in": "r²SCAN", "starting_structure": "a calculated one from the Materials Project"}, "values": {"resistivity_300K_microohm_cm": 230, "resistivity_by_axis_300K_microohm_cm": {"a": 250, "c": 200}, "resistivity_rise_300K_percent_per_K": 0.36, "resistivity_77K_microohm_cm": 37, "resistivity_of_8nm_wire_along_best_of_three_axes_300K_microohm_cm": 220, "current_weighted_mean_free_path_300K_nm": 1.6, "drude_lifetime_300K_fs": 8.4, "electronic_thermal_conductivity_by_wiedemann_franz_300K_W_per_m_K": 3.2, "plasma_energy_eV": 1.6, "plasma_energy_by_axis_eV": {"a": 1.5, "c": 1.7}, "root_mean_square_fermi_speed_1e6_m_per_s": 0.15, "states_of_both_spins_at_fermi_level_per_eV_per_atom": 0.91, "electron_phonon_coupling_lambda": 0.48, "transport_electron_phonon_coupling": 0.48, "phonon_energy_below_which_half_of_the_transport_coupling_lies_meV": 16, "phonon_energy_below_which_half_of_the_resistivity_at_77K_lies_meV": 14}, "ground_state": {"method": "r²SCAN", "program": "dft", "energy_above_hull_meV_per_atom": 0, "magnetic_order": "none"}, "notes_on_the_results": {"notes": ["The values aren't for the structure given, but for the one to which it relaxes again in PBEsol, where its volume is 3.4% smaller.", "The density of states is averaged over much less than 0.1 eV, and a mean over that range differs from it.", "In μΩ cm, the resistivity is 1207 times the transport coupling, λ_tr, over the square of the plasma energy in eV, times 0.96 for how fully 300 K excites the phonons, and times 1.03 for the rest: the current favours the states that scatter least, and the bands change within kT of the Fermi level. The rise with temperature and the value at 77 K are by Ziman's formula, which at 77 K lay 10 to 80% above the full Boltzmann equation in our tests.", "The mean free path is so short that a real crystal's resistivity would begin to saturate, below the value given. The wire is a square one along c, the best of three directions at right angles, whose walls scatter every electron diffusely. Wires in other directions may differ: in our two tests on cubic metals, they gave up to 7% more in NiAl, and about twice as much in ReO₃."]}, "run_times": {"this_property": ["PBEsol single point (32 atoms, 12 k-points): 16 s on 4 vCPUs (Intel Xeon).", "PBEsol single point (32 atoms, 160 k-points): 19 s on 16 vCPUs (Intel Xeon).", "PBEsol relaxation (32 atoms, 72 k-points, 6 steps): 37 s on 16 vCPUs (Intel Xeon).", "PBEsol DFPT electron–phonon coupling with its ground state, Boltzmann resistivity and Eliashberg equations (32 atoms, 32 k-points, 4-point q-mesh, 864-point fine k- and q-mesh): 3.3 h on 60 vCPUs (Intel Xeon).", "Together these used 196 vCPU-hours."]}}